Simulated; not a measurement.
{"formula": "Sr2AgSbO6", "space_group": "P2_1/c", "property": "orbital make-up of the electronic states", "method": {"name": "r²SCAN, with Löwdin's projections of the states", "program": "our DFT code", "known_error": "In our tests on 61 crystals, our DFT code and VASP agreed within 0.05 eV on a centre and 1 point on a share nine times in ten, but another choice of orbitals often changes a share by 10 to 60% of itself, and typically moves a centre by 0.1 eV, or by 0.3 for an early metal's d and 0.7 for a metal's p."}, "notes": ["Our DFT code projects the states on free atoms' orbitals, made orthogonal by Löwdin's method, and our own script averages over energy, so counts and shares are approximate.", "A shell's centre is the mean energy of the middle 80% of its filled states, over all its element's atoms, and its marks are the means around their 10% and 90% points. Its count includes its share of the bonds, so a formally empty shell has one too.", "What a shell has below the lowest energy that is counted, as in the 2s bands of N, O and F, is left out, so its count can be short.", "Energies are from the valence-band top, and states are counted down to −12 eV, or −17 for Sb 5s. A shell may have gaps between its marks, so its centre is a mean and needn't be a level. Weight in a distant band can pull a mark far out, and the centre too.", "The shares of the highest filled and the lowest empty state are means over any states that are degenerate with them. Those within 0.3 eV can differ, since a flatter band nearby can outweigh that state.", "The rest of the states lies in shells that aren't named, such as most elements' outer s, or in no orbital, as between the atoms. Most metals' empty p shells aren't projected on, so their neighbours' counts and shares take in part of that weight.", "The empty d shell of Sr is projected on for the shares, and not for the counts.", "The d shell of Sr is wide enough to take in part of the neighbours' states, so its weight in the filled states can be too high.", "These states are calculated without spin–orbit coupling, which would split Sb 5p.", "The remaining notes are on the crystal's structure and ground state.", "In our tests on oxides and fluorides of Cu or Ag that is beyond divalent, the gap in r²SCAN was typically 45 to 65% narrower than HSE06's, which may itself be too wide."], "values": {"filled_shells": {"Ag 4d": {"electrons_per_atom": 9.1, "centre_eV": -3.96, "lower_mark_eV": -5.6, "upper_mark_eV": -1.3}, "Sb 5s": {"electrons_per_atom": 0.7, "centre_eV": -7.52, "lower_mark_eV": -9.1, "upper_mark_eV": -4.5}, "Sb 5p": {"electrons_per_atom": 1.0, "centre_eV": -4.06, "lower_mark_eV": -6.0, "upper_mark_eV": -2.0}, "O 2p": {"electrons_per_atom": 5.1, "centre_eV": -1.83, "lower_mark_eV": -5.1, "upper_mark_eV": -0.4}}, "shares_within_0.3_eV_of_the_valence_band_top_percent": {"O 2p": 91, "Ag 4d": 5, "Sr 4d": 2, "the rest": 2}, "shares_within_0.3_eV_of_the_conduction_band_bottom_percent": {"O 2p": 59, "Ag 4d": 31, "Sr 4d": 1, "Sb 5p": 1, "Sb 5s": 1, "the rest": 7}, "shares_of_the_highest_filled_state_percent": {"O 2p": 97, "Ag 4d": 1, "Sr 4d": 1, "the rest": 1}, "shares_of_the_lowest_empty_state_percent": {"O 2p": 56, "Ag 4d": 33, "Sb 5p": 3, "Sr 4d": 2, "the rest": 7}}, "structure": {"cell": {"a": 5.26, "b": 5.475, "c": 10.874, "beta": 115.37}, "sites": [["Ag", "2a", 0, 0, 0], ["Sr", "4e", 0.2836, 0.0154, 0.7586], ["Sb", "2d", 0.5, 0, 0.5], ["O", "4e", 0.2238, 0.0053, 0.3114], ["O", "4e", 0.2971, 0.7414, 0.0672], ["O", "4e", 0.3227, 0.2351, 0.067]], "relaxed_in": "r²SCAN", "starting_structure": "a calculated one from the Alexandria database"}, "ground_state": {"method": "r²SCAN", "program": "our DFT code", "energy_above_hull_meV_per_atom": 46, "magnetic_order": "none"}, "run_times": {"this_property": ["Our DFT code, r²SCAN single point with density of states, 2 runs (20 atoms, 75 k-points, 660-point k-mesh for the density of states): 39 to 44 s each on 16 vCPUs (AMD EPYC).", "Of these, the runs added for the analysis of the shells (methods run: r²SCAN) used 10 vCPU-minutes.", "Of these, the runs added for the analysis of the band edges (methods run: r²SCAN) used 12 vCPU-minutes.", "A calculation may also rest on runs that weren't added for it."]}}